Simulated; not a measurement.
{"formula": "ZrTi2Ga2", "space_group": "P4/mbm", "property": "a calculation that gave no result", "of": {"calculation": "magnetocrystalline anisotropy", "settings": {"functional": "r2SCAN", "self-consistent": false}}, "method": {"name": "magnetocrystalline anisotropy, for the crystal as relaxed in r²SCAN", "program": "dft"}, "notes": ["The remaining notes are on the crystal's structure and ground state.", "r²SCAN can give a metal moments that are too large, or that the real one lacks, and can choose the wrong order."], "structure": {"cell": {"a": 7.316, "c": 3.263}, "sites": [["Zr", "2a", 0, 0, 0], ["Ti", "4h", 0.1765, 0.6765, 0.5], ["Ga", "4g", 0.3778, 0.8778, 0]], "relaxed_in": "r²SCAN", "starting_structure": "a calculated one from the Alexandria database"}, "ground_state": {"method": "r²SCAN", "program": "dft", "energy_above_hull_meV_per_atom": 81, "magnetic_order": "antiferromagnetic"}, "notes_on_the_results": {"notes": ["The anisotropy is not settled, since the spins' response to spin–orbit coupling could not be solved."]}, "run_times": {"this_calculation": ["r²SCAN single point with force-theorem magnetic anisotropy, stopped by an error (20 atoms, 108 k-points, spin-polarised): 94 s on 16 vCPUs (Intel Xeon)."]}}